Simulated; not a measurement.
{"formula": "Ca2Ir3ZnGa4", "space_group": "P-4m2", "property": "optical response and colour of a metal", "method": {"name": "r²SCAN", "program": "dft", "known_error": "In our tests on 21 metals, its reflectance near 633 nm missed the measured one by 4 percentage points in the median, but by 19 to 28 in copper, TiN and AuAl₂, and in an earlier test by 38 in VN."}, "notes": ["The spectrum is that of independent particles, without local fields or spin–orbit coupling. The free electrons' damping isn't calculated, but taken as 0.1 eV. The transitions between bands are smeared by 0.1 eV, and their lifetimes, which would smooth peaks and dips, are left out.", "A reflectance is a flat surface's at normal incidence, and the colour is that of its mirror reflection in daylight. They and ε are means over polarisations. The film is free-standing and has that mean ε, and the sunlight is AM1.5G. The sphere is far smaller than the wavelength, and a value for a range is a mean over photon energy.", "The lowest plasmon is taken as the first energy at which ε₁ rises through zero with an ε₂ under 2, or under 5 if that zero is sharp. The strongest peak of energy loss can lie far higher. Over 8 eV ε₁ often grazes zero, so the plasmon can be many eV wide, and another zero could have counted. Its energy hasn't been tested against measurement."], "structure": {"cell": {"a": 4.103, "c": 10.791}, "sites": [["Ca", "2g", 0, 0.5, 0.2567], ["Ir", "1a", 0, 0, 0], ["Ir", "2g", 0, 0.5, 0.6344], ["Zn", "1b", 0.5, 0.5, 0], ["Ga", "1c", 0.5, 0.5, 0.5], ["Ga", "1d", 0, 0, 0.5], ["Ga", "2g", 0, 0.5, 0.8639]], "relaxed_in": "r²SCAN", "starting_structure": "a calculated one from the Alexandria database"}, "values": {"unscreened_plasma_energy_of_free_electrons_eV": 4.15, "least_unscreened_plasma_energy_over_polarisations_eV": 2.99, "polarisation_of_plasmon_and_onset": "across c", "lowest_plasmon_eV": 14.43, "interband_onset_eV": null, "reflectance_percent": {"450 nm": 54, "550 nm": 59, "633 nm": 65, "650 nm": 67}, "permittivity_at_633_nm": {"ε1": -10, "ε2": 16}, "interband_ε2": {"0.5 eV": 102, "0.75 eV": 70, "1 eV": 50, "1.25 eV": 31, "1.5 eV": 24, "2 eV": 15, "3 eV": 11, "5 eV": 5.4}, "plasmonic_quality_−ε1/ε2_at_633_nm": 0.65, "colour_CIELAB": {"L*": 82, "a*": 2, "b*": 5, "C*": 6}, "sunlight_absorbed_by_an_opaque_piece_percent": 34, "daylight_through_a_10_nm_film_percent": 30, "width_of_hyperbolic_range_eV": 0.0, "absorption_of_a_small_sphere_in_water_um2_per_um3": {"400 to 700 nm": 20, "700 to 1350 nm": 4.3}, "mean_interband_ε2_from_800_to_2500_nm": 51}, "ground_state": {"method": "r²SCAN", "program": "dft", "energy_above_hull_meV_per_atom": 46, "magnetic_order": "none"}, "notes_on_the_results": {"notes": ["The free electrons' plasma energy is 4.15 eV (4.6 across c and 3.0 along c). The plasmon is given for light polarised across c, where the crystal conducts best. That polarisation's ε₁ first rises through zero at 4.51 eV, but with an ε₂ of 4.5 that is too damped to count as a plasmon. With such a loss a zero counts only if its width is under a fifth of its energy, and this one's width is 2.25 eV. The lowest zero that is sharp, or has little loss, is the plasmon at 14.43 eV.", "Up to 8 eV, the mean ε₂ of the transitions between bands has a local peak of 6.1 at 7.4 eV. For light polarised across c, the ε₂ of the transitions between bands is already over 1 at 0.3 eV, the lowest energy that is looked at, so no onset is given. A clear window, in which it stays under 1 just above the plasmon, is looked for only where the plasmon lies under 5 eV.", "The absorption of a small sphere of it in water has no strong, clear peak between 0.5 and 5 eV, but rises to 75 μm² per μm³ by 5 eV. The sphere's plasmon needs ε₁ near −3.5 and a small ε₂.", "From 4.51 eV to 6.39 eV, ε₁ is negative for one polarisation and positive for another, and that is the widest of several such stretches. But to count as hyperbolic it has to be larger in size than ε₂ in both, and no such range is 0.05 eV wide. Within that stretch it comes nearest at 4.72 eV, where ε is 0.83 + 5.0i across c and −1.7 + 5.9i along c."]}, "run_times": {"this_property": ["r²SCAN single point with independent-particle optics (10 atoms, 324 k-points, 162-point k-mesh for the optics, 151 bands, k·p interpolation between the k-points): 1.9 min on 4 vCPUs (AMD EPYC)."]}}